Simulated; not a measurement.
{"formula": "Sr2Ti2O5", "space_group": "Cmmm", "property": "magnetic ordering temperature, exchange couplings and magnons", "method": {"name": "r²SCAN linear response, with a classical Monte Carlo", "program": "The DFT code and UppASD 6.0.2", "known_error": "Our tests had too few crystals with such spins to give its error, but a weak ferromagnet's temperature can be over ten times too high."}, "notes": ["These values belong to the calculated collinear order, which may well not be the real one, and another order would have others.", "The spins are turned slightly, with all the electrons free to relax, and the energy is mapped on E = −Σ J e·e over pairs of unit vectors, so a positive J favours parallel spins.", "The response is on a k-mesh of 500 points, with 192 empty bands and a smearing of 0.1 eV.", "The response leaves out the U with which the crystal was relaxed.", "The model leaves out anisotropy, which can hold a collinear order against a small gain.", "The Curie–Weiss temperature is much rougher than an ordering temperature, and can have the wrong sign where couplings compete.", "A coupling's neighbours are the number of such pairs that an atom of its first site has, on average.", "The remaining notes are on the crystal's structure and ground state.", "r²SCAN+U can choose the wrong magnetic order, or give one to a crystal that really has none.", "A U can give moments to a compound with one d electron that really has none, as it does the metal SrVO₃, and VO₂, whose ions really pair."], "caution": "Some of these results are doubtful; see the notes after them.", "values": {"neel_temperature_K": null, "mean_field_temperature_K": null, "curie_weiss_temperature_K": 369, "model_keeps_the_order": false, "magnon_bandwidth_meV": null, "mean_spins_with_what_they_induce_μB": {"Ti": 0.77}, "chief_couplings": [{"pair": "Ti–Ti", "distance_Å": 3.79, "neighbours": 1, "spins": "parallel", "J_meV": 39.9}, {"pair": "Ti–Ti", "distance_Å": 3.85, "neighbours": 2, "spins": "opposed", "J_meV": 0.47}, {"pair": "Ti–Ti", "distance_Å": 3.89, "neighbours": 1, "spins": "parallel", "J_meV": 16.7}, {"pair": "Ti–Ti", "distance_Å": 4.03, "neighbours": 2, "spins": "parallel", "J_meV": 33.2}, {"pair": "Ti–Ti", "distance_Å": 5.4, "neighbours": 2, "spins": "opposed", "J_meV": -6.3}, {"pair": "Ti–Ti", "distance_Å": 5.57, "neighbours": 4, "spins": "parallel", "J_meV": -5.5}, {"pair": "Ti–Ti", "distance_Å": 5.57, "neighbours": 4, "spins": "opposed", "J_meV": 2.0}, {"pair": "Ti–Ti", "distance_Å": 7.69, "neighbours": 2, "spins": "parallel", "J_meV": -6.1}, {"pair": "Ti–Ti", "distance_Å": 7.69, "neighbours": 2, "spins": "parallel", "J_meV": 1.9}, {"pair": "Ti–Ti", "distance_Å": 11.48, "neighbours": 1, "spins": "parallel", "J_meV": -4.8}]}, "structure": {"cell": {"a": 7.685, "b": 8.054, "c": 3.85}, "sites": [["Sr", "4i", 0, 0.2579, 0], ["Ti", "4h", 0.2467, 0, 0.5], ["O", "2c", 0.5, 0, 0.5], ["O", "4f", 0.25, 0.25, 0.5], ["O", "4g", 0.2077, 0, 0]], "relaxed_in": "r²SCAN+U (U = 1.4 eV on Ti)", "starting_structure": "a calculated one from the Materials Project"}, "ground_state": {"method": "r²SCAN+U", "program": "dft", "energy_above_hull_meV_per_atom": 79, "magnetic_order": "antiferromagnetic"}, "notes_on_the_results": {"notes": ["An oxide or a halide without a gap is often a false metal, whose couplings can be far from the real crystal's.", "In this calculation it is a metal.", "All of one atom's couplings add up to: Ti +85.7 meV. In such a sum each counts as positive where it favours this order. The model fades them out between 7 and 14 Å, and each sum is of the faded ones, though the chief couplings are given whole. In the model, parallel spins lie 4.8 meV per spin below this order, with the structure held.", "Cooled in UppASD, the model ends in a spiral or canted state, 5.3 meV per spin below this order. That gain is 11.0% of the cooled state's energy. In that state the Ti–Ti pairs at 3.89 Å that are parallel in this order have a mean cosine of +0.04, and the Ti–Ti pairs at 7.69 Å that are parallel in this order have a mean cosine of +0.18.", "In a classical Monte Carlo (UppASD) the cooled state orders at 163 K, against 371 K in mean field. Since that state isn't the collinear order that was calculated, neither of its temperatures is given as a value. Couplings from small turns may not hold so far from the calculated order, so they suggest only that turning some spins would lower it. Moments this small change their size as they turn, which the model leaves out, so the temperatures may be wrong by a factor of two or more.", "The remaining notes are on the crystal's structure and ground state.", "Another structure of this formula, one from the Materials Project in space group Cm, lies 16 meV per atom below the crystal.", "The lowest calculated mixture of competing phases rests on the fitted energy of Ti, with which that metal's compounds are usually off by 0.1 eV for each of its atoms, and seldom by over 0.3. Alloys and other metal-rich compounds of Ti are left out in r²SCAN+U, and one of them might lower the mixture.", "The crystal comes out as a metal with its U, which suits insulators: a U favours moments, and an order of charges or orbitals that would open a gap can be missed."]}, "run_times": {"this_property": ["r²SCAN single point (18 atoms, 72 k-points, spin-polarised, light settings): 54 s on 4 vCPUs (Intel Xeon).", "r²SCAN single point with exchange couplings (18 atoms, 500 k-points, spin-polarised): 2.4 h on 16 vCPUs (Intel Xeon).", "UppASD, classical Heisenberg Monte Carlo temperature scan with the model's ground state (4 spins and 372 couplings per cell, supercells of some thousands of spins): 28 s on 16 vCPUs (AMD EPYC).", "Together these used 39 vCPU-hours."]}}